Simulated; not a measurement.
{"formula": "GaGeTe3", "space_group": "Cmc2_1", "property": "band gap", "method": {"name": "HSE06, without phonons or spin–orbit coupling, but for the values that name the coupling", "program": "dft", "known_error": "In our tests HSE06 closed several narrow gaps, of up to 0.3 eV, and an optical one of 0.75 eV. A zero can also be false where the real crystal has a lower symmetry."}, "notes": ["The calculation keeps the crystal's symmetry, so it could miss a gap that needs orbitals or charges to order, or atoms to pair."], "structure": {"cell": {"a": 4.066, "b": 21.226, "c": 6.875}, "sites": [["Ga", "4a", 0, 0.123, 0], ["Ge", "4a", 0, 0.3356, 0.0663], ["Te", "4a", 0, 0.0975, 0.3694], ["Te", "4a", 0, 0.2297, 0.8081], ["Te", "4a", 0, 0.4383, 0.3393]], "relaxed_in": "r²SCAN+rVV10", "starting_structure": "a calculated one from the Alexandria database"}, "values": {"band_gap_eV": 0.0, "band_gap_with_spin_orbit_eV": 0.0}, "ground_state": {"method": "r²SCAN+rVV10", "program": "dft", "energy_above_hull_meV_per_atom": 72, "band_gap_eV": 0.0, "band_gap_with_spin_orbit_eV": 0.0, "magnetic_order": "none"}, "notes_on_the_results": {"notes": ["When HSE06 is made self-consistent with spin–orbit coupling, there is still no gap."]}, "run_times": {"this_property": ["HSE06 single point with band energies (10 atoms, 80 k-points, bands at 9 k-points): 58 s on 16 vCPUs (AMD EPYC).", "r²SCAN+SOC single point with band energies (10 atoms, 135 k-points, with a search for the band edges over many further k-points): 29 s on 16 vCPUs (AMD EPYC).", "HSE06+SOC single point with band energies (10 atoms, 80 k-points, bands at 2 k-points): 4.5 min on 32 vCPUs (AMD EPYC).", "r²SCAN single point, 2 runs (10 atoms): 12 s (36 k-points) and 41 s (336 k-points) on 4 vCPUs (AMD EPYC).", "r²SCAN single point with band energies (10 atoms, 144 k-points, bands at 168 k-points): 26 s on 16 vCPUs (AMD EPYC).", "Together these used 3.0 vCPU-hours."]}}